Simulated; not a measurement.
{"formula": "Sc3As2Te", "space_group": "I4/mmm", "property": "optical response and colour of a metal", "method": {"name": "r²SCAN", "program": "dft", "known_error": "In our tests on 21 metals, its reflectance near 633 nm missed the measured one by 4 percentage points in the median, but by 19 to 28 in copper, TiN and AuAl₂, and in an earlier test by 38 in VN."}, "notes": ["The spectrum is that of independent particles, without local fields or spin–orbit coupling. The free electrons' damping isn't calculated, but taken as 0.1 eV. The transitions between bands are smeared by 0.1 eV, and their lifetimes, which would smooth peaks and dips, are left out.", "A reflectance is a flat surface's at normal incidence, and the colour is that of its mirror reflection in daylight. They and ε are means over polarisations. The film is free-standing and has that mean ε, and the sunlight is AM1.5G. The sphere is far smaller than the wavelength, and a value for a range is a mean over photon energy.", "The lowest plasmon is taken as the first energy at which ε₁ rises through zero with an ε₂ under 2, or under 5 if that zero is sharp. The strongest peak of energy loss can lie far higher. Over 8 eV ε₁ often grazes zero, so the plasmon can be many eV wide, and another zero could have counted. Its energy hasn't been tested against measurement."], "caution": "The crystal's structure or ground state is in some doubt; see the notes after the results.", "values": {"unscreened_plasma_energy_of_free_electrons_eV": 3.9, "least_unscreened_plasma_energy_over_polarisations_eV": 3.73, "polarisation_of_plasmon_and_onset": "none, as they are those of the mean ε", "lowest_plasmon_eV": 17.14, "interband_onset_eV": null, "reflectance_percent": {"450 nm": 37, "550 nm": 36, "633 nm": 34, "650 nm": 34}, "permittivity_at_633_nm": {"ε1": 8.3, "ε2": 8.8}, "interband_ε2": {"0.5 eV": 3.0, "0.75 eV": 2.0, "1 eV": 3.1, "1.25 eV": 6.0, "1.5 eV": 7.3, "2 eV": 8.7, "3 eV": 11, "5 eV": 7.7}, "colour_CIELAB": {"L*": 66, "a*": -1, "b*": -2, "C*": 2}, "sunlight_absorbed_by_an_opaque_piece_percent": 61, "daylight_through_a_10_nm_film_percent": 40, "width_of_hyperbolic_range_eV": 0.0, "absorption_of_a_small_sphere_in_water_um2_per_um3": {"400 to 700 nm": 11, "700 to 1350 nm": 8.6}, "mean_interband_ε2_from_800_to_2500_nm": 4.3}, "structure": {"cell": {"a": 3.979, "c": 16.777}, "sites": [["Sc", "2a", 0, 0, 0], ["Sc", "4e", 0, 0, 0.3234], ["As", "4e", 0, 0, 0.1644], ["Te", "2b", 0, 0, 0.5]], "relaxed_in": "r²SCAN", "starting_structure": "a calculated one from the Alexandria database"}, "ground_state": {"method": "r²SCAN", "program": "dft", "energy_above_hull_meV_per_atom": 89, "magnetic_order": "none"}, "notes_on_the_results": {"notes": ["The free electrons' plasma energy is 3.90 eV (4.0 across c and 3.7 along c). The mean ε₁ first rises through zero at 0.98 eV, but with an ε₂ of 4.4 that is too damped to count as a plasmon. With such a loss a zero counts only if its width is under a fifth of its energy, and this one's width is 0.23 eV, which depends on the assumed damping. The lowest zero that is sharp, or has little loss, is the plasmon at 17.14 eV.", "Up to 8 eV, the mean ε₂ of the transitions between bands has a local peak of 12 at 3.5 eV. It is already over 1 at 0.3 eV, the lowest energy that is looked at, so no onset is given. A clear window, in which it stays under 1 just above the plasmon, is looked for only where the plasmon lies under 5 eV.", "Between 0.5 and 5 eV, a small sphere of it in water absorbs with its most prominent peak at 0.92 eV, where its cross-section for each volume is 22 μm² per μm³ and ε is −3.7 + 3.8i for the polarisation that absorbs most. By 5 eV that cross-section has risen further, to 59. The sphere's plasmon needs ε₁ near −3.5 and a small ε₂.", "From 5.64 eV to 6.58 eV, ε₁ is negative for one polarisation and positive for another, and that is the widest of several such stretches. But to count as hyperbolic it has to be larger in size than ε₂ in both, and no such range is 0.05 eV wide. Within that stretch it comes nearest at 5.80 eV, where ε is 0.51 + 6.5i across c and −0.50 + 7.5i along c.", "The remaining notes are on the crystal's structure and ground state.", "The crystal lies 89 meV per atom above another structure of this formula, one built by analogy with a form of Sc₃P₂Te, in space group P6_3/mmc."]}, "run_times": {"this_property": ["r²SCAN single point with independent-particle optics (6 atoms, 512 k-points, 53 empty bands, k·p interpolation between the k-points): 15 min on 4 vCPUs (AMD EPYC)."]}}